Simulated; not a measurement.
{"series": "On β-ZrF₄(100), AlCl(CH₃)₂ hands one Cl after another to one Zr atom", "what_changes": "the number that the atom has already", "about": "These values are gathered from the members' own records, and the series may have further members that aren't given here. A pair of members is compared in the methods that have both. The methods disagree on it if two put it in opposite orders, each by more than any stated margin, and it's otherwise too close to tell if one is within that margin. Signs are counted likewise. A percentage is null where the mean size is within the margin. Agreement between methods doesn't show that they're right.", "quantities": [{"quantity": "the barrier from the lowest earlier minimum on the surface to the saddle, in eV", "methods_and_checks": ["A model of a step in thermal atomic layer etching. Materials and reagents are varied systematically, so this pair needn't be a known or workable etch. A star marks what is bound to the surface. Each gas is the one written molecule, though some would condense or form dimers, as those of Al and Ga do strongly. Plane-wave PAW DFT on slabs in the DFT code, with no zero-point terms. A learned potential proposed the structures, r²SCAN+rVV10 converged them, and any other method is a single point on those. This sort missed our check against the temperatures at which chlorosilanes begin to exchange Cl for F on fluoride powders, which tests only an order. Over 14 cases, the path's highest point over the free reagent in r²SCAN+rVV10 put 16 of 22 like pairs (73%) in the measured order, where the mark was 75% and chance gives 50%. No other reagent or sort of surface was tested. Si(CH₃)₄, which doesn't react, lay above SiCl₄ on 5 of the 5 fluorides that have both values, where the mark was 5 of 6. No single step's measured barrier was found. RPBE has no dispersion term, so can put a state that dispersion binds, as it does a large adsorbed molecule, far too high. The methods' agreement is therefore also counted without it. A search with twice the effort and another seed led DFT to a highest saddle or a product over 0.1 eV lower in 8 of 28 repeated cases (by up to 1.19 eV), and to another sort of outcome in 3. On bare oxides alone, it found a lower one in 4 of 7. "], "members": [{"member": "0", "note": "F* + AlCl(CH₃)₂ → Cl* + AlF(CH₃)₂. Al goes to a terminal F of the same Zr atom. The Al–F bond is already made at the path's start, and its forming may have a barrier. In r²SCAN+rVV10 this path's own products lie 1.5 eV above the saddle. Its own record lists a doubt.", "r²SCAN+rVV10": 0.31, "HSE06-D3(BJ)": 0.34, "rev-vdW-DF2": 0.25, "RPBE": 0.2, "ωB97M-V": 0.28}, {"member": "1", "note": "F* + AlCl(CH₃)₂ → Cl* + AlF(CH₃)₂. Al goes to a terminal F that isn't bonded to that Zr atom. The Al–F bond is already made at the path's start, and its forming may have a barrier. In r²SCAN+rVV10 this path's own products lie 1.6 eV above the saddle. Its own record lists a doubt.", "r²SCAN+rVV10": 0.61, "HSE06-D3(BJ)": 0.64, "rev-vdW-DF2": 0.62, "RPBE": 0.71, "ωB97M-V": 0.59}, {"member": "2", "note": "No reliable value was found."}], "agreement": {"margin": 0.03, "all methods but RPBE": {"on_each_member's_sign": {"agree": 2, "disagree": 0}, "on_each_pair's_order": {"agree": 1, "disagree": 0}}, "all methods": {"on_each_member's_sign": {"agree": 2, "disagree": 0}, "on_each_pair's_order": {"agree": 1, "disagree": 0}}, "HSE06-D3(BJ) against r²SCAN+rVV10": {"on_each_member's_sign": {"agree": 2, "disagree": 0}, "on_each_pair's_order": {"agree": 1, "disagree": 0}, "mean_difference": 0.03, "mean_absolute_difference_as_percent_of_the_mean_size": 6.5, "mean_absolute_difference_in_changes_between_members_as_percent_of_their_mean_size": 0.0}, "rev-vdW-DF2 against r²SCAN+rVV10": {"on_each_member's_sign": {"agree": 2, "disagree": 0}, "on_each_pair's_order": {"agree": 1, "disagree": 0}, "mean_difference": -0.025, "mean_absolute_difference_as_percent_of_the_mean_size": 7.6, "mean_absolute_difference_in_changes_between_members_as_percent_of_their_mean_size": 23.3}, "ωB97M-V against r²SCAN+rVV10": {"on_each_member's_sign": {"agree": 2, "disagree": 0}, "on_each_pair's_order": {"agree": 1, "disagree": 0}, "mean_difference": -0.025, "mean_absolute_difference_as_percent_of_the_mean_size": 5.4, "mean_absolute_difference_in_changes_between_members_as_percent_of_their_mean_size": 3.3}, "RPBE against r²SCAN+rVV10": {"on_each_member's_sign": {"agree": 2, "disagree": 0}, "on_each_pair's_order": {"agree": 1, "disagree": 0}, "mean_difference": -0.005, "mean_absolute_difference_as_percent_of_the_mean_size": 22.8, "mean_absolute_difference_in_changes_between_members_as_percent_of_their_mean_size": 70.0}}}, {"quantity": "the saddle's energy from the gas, in eV", "methods_and_checks": ["A model of a step in thermal atomic layer etching. Materials and reagents are varied systematically, so this pair needn't be a known or workable etch. A star marks what is bound to the surface. Each gas is the one written molecule, though some would condense or form dimers, as those of Al and Ga do strongly. Plane-wave PAW DFT on slabs in the DFT code, with no zero-point terms. A learned potential proposed the structures, r²SCAN+rVV10 converged them, and any other method is a single point on those. This sort missed our check against the temperatures at which chlorosilanes begin to exchange Cl for F on fluoride powders, which tests only an order. Over 14 cases, the path's highest point over the free reagent in r²SCAN+rVV10 put 16 of 22 like pairs (73%) in the measured order, where the mark was 75% and chance gives 50%. No other reagent or sort of surface was tested. Si(CH₃)₄, which doesn't react, lay above SiCl₄ on 5 of the 5 fluorides that have both values, where the mark was 5 of 6. No single step's measured barrier was found. RPBE has no dispersion term, so can put a state that dispersion binds, as it does a large adsorbed molecule, far too high. The methods' agreement is therefore also counted without it. A search with twice the effort and another seed led DFT to a highest saddle or a product over 0.1 eV lower in 8 of 28 repeated cases (by up to 1.19 eV), and to another sort of outcome in 3. On bare oxides alone, it found a lower one in 4 of 7. "]}, {"quantity": "the adsorption energy, in eV", "methods_and_checks": ["A model of a step in thermal atomic layer etching. Materials and reagents are varied systematically, so this pair needn't be a known or workable etch. A star marks what is bound to the surface. Each gas is the one written molecule, though some would condense or form dimers, as those of Al and Ga do strongly. Plane-wave PAW DFT on slabs in the DFT code, with no zero-point terms. A learned potential proposed the structures, r²SCAN+rVV10 converged them, and any other method is a single point on those. This sort missed our check against the temperatures at which chlorosilanes begin to exchange Cl for F on fluoride powders, which tests only an order. Over 14 cases, the path's highest point over the free reagent in r²SCAN+rVV10 put 16 of 22 like pairs (73%) in the measured order, where the mark was 75% and chance gives 50%. No other reagent or sort of surface was tested. Si(CH₃)₄, which doesn't react, lay above SiCl₄ on 5 of the 5 fluorides that have both values, where the mark was 5 of 6. No single step's measured barrier was found. RPBE has no dispersion term, so can put a state that dispersion binds, as it does a large adsorbed molecule, far too high. The methods' agreement is therefore also counted without it. A search with twice the effort and another seed led DFT to a highest saddle or a product over 0.1 eV lower in 8 of 28 repeated cases (by up to 1.19 eV), and to another sort of outcome in 3. On bare oxides alone, it found a lower one in 4 of 7. "], "members": [{"member": "0", "note": "F* + AlCl(CH₃)₂ → Cl* + AlF(CH₃)₂. The gas is bound as an adduct, by its Al to the surface's F. Its own record lists a doubt.", "r²SCAN+rVV10": -1.79, "HSE06-D3(BJ)": -1.7, "rev-vdW-DF2": -1.4, "RPBE": -0.25, "ωB97M-V": -1.74}, {"member": "1", "note": "F* + AlCl(CH₃)₂ → Cl* + AlF(CH₃)₂. The gas is bound as an adduct, by its Al to the surface's F. Its own record lists a doubt.", "r²SCAN+rVV10": -1.77, "HSE06-D3(BJ)": -1.7, "rev-vdW-DF2": -1.44, "RPBE": -0.34, "ωB97M-V": -1.77}, {"member": "2", "note": "F* + AlCl(CH₃)₂ → Cl* + AlF(CH₃)₂. The gas is bound as an adduct, by its Al to the surface's F. The forms with several ligands are from one search alone. Its starting surface lies 0.1 eV above its lowest form. Its starting surface may be metastable. Its own record lists a doubt.", "r²SCAN+rVV10": -1.73, "HSE06-D3(BJ)": -1.69, "rev-vdW-DF2": -1.44, "RPBE": -0.34, "ωB97M-V": -1.75}], "agreement": {"margin": 0.03, "all methods but RPBE": {"on_each_member's_sign": {"agree": 3, "disagree": 0}, "on_each_pair's_order": {"agree": 0, "disagree": 1, "too_close_to_tell": 2}}, "all methods": {"on_each_member's_sign": {"agree": 3, "disagree": 0}, "on_each_pair's_order": {"agree": 0, "disagree": 1, "too_close_to_tell": 2}}, "HSE06-D3(BJ) against r²SCAN+rVV10": {"on_each_member's_sign": {"agree": 3, "disagree": 0}, "on_each_pair's_order": {"agree": 0, "disagree": 0, "too_close_to_tell": 3}, "mean_difference": 0.0667, "mean_absolute_difference_as_percent_of_the_mean_size": 3.8, "mean_absolute_difference_in_changes_between_members_as_percent_of_their_mean_size": 83.3}, "rev-vdW-DF2 against r²SCAN+rVV10": {"on_each_member's_sign": {"agree": 3, "disagree": 0}, "on_each_pair's_order": {"agree": 0, "disagree": 1, "too_close_to_tell": 2}, "mean_difference": 0.337, "mean_absolute_difference_as_percent_of_the_mean_size": 19.1, "mean_absolute_difference_in_changes_between_members_as_percent_of_their_mean_size": 166.7}, "ωB97M-V against r²SCAN+rVV10": {"on_each_member's_sign": {"agree": 3, "disagree": 0}, "on_each_pair's_order": {"agree": 0, "disagree": 0, "too_close_to_tell": 3}, "mean_difference": 0.01, "mean_absolute_difference_as_percent_of_the_mean_size": 1.3, "mean_absolute_difference_in_changes_between_members_as_percent_of_their_mean_size": 116.7}, "RPBE against r²SCAN+rVV10": {"on_each_member's_sign": {"agree": 3, "disagree": 0}, "on_each_pair's_order": {"agree": 0, "disagree": 1, "too_close_to_tell": 2}, "mean_difference": 1.45, "mean_absolute_difference_as_percent_of_the_mean_size": 82.4, "mean_absolute_difference_in_changes_between_members_as_percent_of_their_mean_size": 250.0}}}, {"quantity": "the reaction energy, in eV", "methods_and_checks": ["A model of a step in thermal atomic layer etching. Materials and reagents are varied systematically, so this pair needn't be a known or workable etch. A star marks what is bound to the surface. Each gas is the one written molecule, though some would condense or form dimers, as those of Al and Ga do strongly. Plane-wave PAW DFT on slabs in the DFT code, with no zero-point terms. A learned potential proposed the structures, r²SCAN+rVV10 converged them, and any other method is a single point on those. This sort missed our check against the temperatures at which chlorosilanes begin to exchange Cl for F on fluoride powders, which tests only an order. Over 14 cases, the path's highest point over the free reagent in r²SCAN+rVV10 put 16 of 22 like pairs (73%) in the measured order, where the mark was 75% and chance gives 50%. No other reagent or sort of surface was tested. Si(CH₃)₄, which doesn't react, lay above SiCl₄ on 5 of the 5 fluorides that have both values, where the mark was 5 of 6. No single step's measured barrier was found. RPBE has no dispersion term, so can put a state that dispersion binds, as it does a large adsorbed molecule, far too high. The methods' agreement is therefore also counted without it. A search with twice the effort and another seed led DFT to a highest saddle or a product over 0.1 eV lower in 8 of 28 repeated cases (by up to 1.19 eV), and to another sort of outcome in 3. On bare oxides alone, it found a lower one in 4 of 7. "], "members": [{"member": "0", "note": "F* + AlCl(CH₃)₂ → Cl* + AlF(CH₃)₂. Its own record lists a doubt.", "r²SCAN+rVV10": 0.04, "HSE06-D3(BJ)": 0.03, "rev-vdW-DF2": 0.04, "RPBE": 0.18, "ωB97M-V": 0.06}, {"member": "1", "note": "F* + AlCl(CH₃)₂ → Cl* + AlF(CH₃)₂. The surface after is in the lowest form that was found with the ligand on that atom, and not the path's own. Its own record lists a doubt.", "r²SCAN+rVV10": 0.12, "rev-vdW-DF2": 0.14, "RPBE": 0.4, "HSE06-D3(BJ)": 0.11, "ωB97M-V": 0.1}, {"member": "2", "note": "F* + AlCl(CH₃)₂ → Cl* + AlF(CH₃)₂. Its starting surface may be metastable. The surfaces before and after are each in the lowest form that was found with the ligand on that atom, and not the path's own. Its own record lists a doubt.", "r²SCAN+rVV10": 0.38, "rev-vdW-DF2": 0.35, "RPBE": 0.58, "HSE06-D3(BJ)": 0.34, "ωB97M-V": 0.38}], "agreement": {"margin": 0.03, "all methods but RPBE": {"on_each_member's_sign": {"agree": 2, "disagree": 0, "too_close_to_tell": 1}, "on_each_pair's_order": {"agree": 3, "disagree": 0}}, "all methods": {"on_each_member's_sign": {"agree": 2, "disagree": 0, "too_close_to_tell": 1}, "on_each_pair's_order": {"agree": 3, "disagree": 0}}, "HSE06-D3(BJ) against r²SCAN+rVV10": {"on_each_member's_sign": {"agree": 2, "disagree": 0, "too_close_to_tell": 1}, "on_each_pair's_order": {"agree": 3, "disagree": 0}, "mean_difference": -0.02, "mean_absolute_difference_as_percent_of_the_mean_size": 11.1, "mean_absolute_difference_in_changes_between_members_as_percent_of_their_mean_size": 8.8}, "rev-vdW-DF2 against r²SCAN+rVV10": {"on_each_member's_sign": {"agree": 3, "disagree": 0}, "on_each_pair's_order": {"agree": 3, "disagree": 0}, "mean_difference": -0.00333, "mean_absolute_difference_as_percent_of_the_mean_size": 9.3, "mean_absolute_difference_in_changes_between_members_as_percent_of_their_mean_size": 14.7}, "ωB97M-V against r²SCAN+rVV10": {"on_each_member's_sign": {"agree": 3, "disagree": 0}, "on_each_pair's_order": {"agree": 3, "disagree": 0}, "mean_difference": 0.0, "mean_absolute_difference_as_percent_of_the_mean_size": 7.4, "mean_absolute_difference_in_changes_between_members_as_percent_of_their_mean_size": 11.8}, "RPBE against r²SCAN+rVV10": {"on_each_member's_sign": {"agree": 3, "disagree": 0}, "on_each_pair's_order": {"agree": 3, "disagree": 0}, "mean_difference": 0.207, "mean_absolute_difference_as_percent_of_the_mean_size": 114.8, "mean_absolute_difference_in_changes_between_members_as_percent_of_their_mean_size": 41.2}}}]}